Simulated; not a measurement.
{"formula": "BaV6O11", "space_group": "Cmcm", "property": "the thermal expansion, the Grüneisen parameter, and the volume and bulk modulus when warm", "method": {"name": "quasi-harmonic phonons, starting from the crystal as relaxed in r²SCAN+U (U = 1 eV on V)", "program": "The DFT code; the learned potential PET-OMat; the learned potential PET-MAD", "settings": {"functional": "PBEsol", "axes": false}, "run_in": "PBEsol", "in_general": "Phonons at a few wavevectors are calculated with the crystal pulled and pushed, after relaxing it in the chosen functional. Grüneisen's relation gives the expansion, at the volume of 0 K. Further anharmonicity and magnetic disorder are left out. For 50 simple crystals at 300 K, PBEsol and r²SCAN were typically 5–10% off measurement, and one time in ten a quarter off (Adachi, 2009; Corruccini and Gniewek, 1961; others). The DFT code gives the forces and stresses. Our own scripts take the compliance and the phonons by finite differences, and sum over the modes. Learned potentials, on structures that they relaxed, usually guide the choice of wavevectors and swelling."}, "structure": {"cell": {"a": 5.801, "b": 10.159, "c": 13.315}, "sites": [["Ba", "4c", 0, 0.1692, 0.25], ["V", "4a", 0, 0, 0], ["V", "4c", 0, 0.834, 0.25], ["V", "8d", 0.25, 0.25, 0], ["V", "8f", 0, 0.4965, 0.6469], ["O", "4c", 0, 0.6529, 0.25], ["O", "8f", 0, 0.1716, 0.5847], ["O", "8f", 0, 0.3262, 0.0765], ["O", "8g", 0.2212, 0.4279, 0.25], ["O", "16h", 0.2429, 0.0885, 0.0783]], "relaxed_in": "r²SCAN+U (U = 1 eV on V)", "starting_structure": "a calculated one from the Materials Project"}, "values": {"mean_linear_thermal_expansion_at_300_K_by_PBEsol_in_10⁻⁶/K": null, "mean_linear_thermal_expansion_from_300_to_1000_K_by_PBEsol_in_10⁻⁶/K": null, "mean_Grüneisen_parameter_at_300_K_by_PBEsol": null, "thermal_pressure_coefficient_at_300_K_by_PBEsol_in_MPa/K": null, "Reuss_bulk_modulus_at_300_K_by_PBEsol_in_GPa": null, "heat_capacity_at_constant_pressure_at_300_K_by_PBEsol_in_J/(K·mol_of_atoms)": null, "volume_at_300_K_with_vibrations_by_PBEsol_in_Å³_per_atom": null, "mean_linear_thermal_expansion_at_300_K_in_the_full_quasi-harmonic_approximation_by_PBEsol_in_10⁻⁶/K": null, "share_of_the_positive_part_of_the_expansion_at_300_K_that_modes_with_a_negative_Grüneisen_parameter_cancel_by_PBEsol_in_%": null}, "notes_on_the_results": {"notes": ["Thermal expansion, quasi-harmonic to first order, in the DFT code with PBEsol, after relaxing the crystal again in that method, to 10.48 Å³ per atom and space group P6_3/mmc. There it has lost its gap, so it is in another electronic state. Its largest moment there is 1.27 μB, where r²SCAN+U gave 1.45. The expansion isn't settled, since in the learned potential PET-OMat, which relaxes the structure in place of DFT, the crystal has an imaginary mode of 580i cm⁻¹ at rest or under a slight strain, and in DFT a frozen phonon at q = (0, 0, 0) that moves V and O the furthest lowers its energy by only 5.8 meV per atom with nothing relaxed. With little or no gap, the k-points can feign a fall of several meV per atom, and this tool trusts one only from 10, so whether the crystal is unstable isn't known. Also, in at least one of its runs a moment ended 0.3 μB from its value in the relaxed crystal, because either the moments are delicate or that run settled in another magnetic state. Here q is in the reciprocal axes of the conventional cell.", "Structure in PBEsol: {\"group\": \"P6_3/mmc\", \"cell\": {\"a\": 5.764, \"c\": 13.107}, \"sites\": [[\"Ba\", \"2c\", \"1/3\", \"2/3\", 0.25], [\"V\", \"2d\", \"1/3\", \"2/3\", 0.75], [\"V\", \"4e\", 0, 0, 0.1469], [\"V\", \"6g\", 0.5, 0, 0], [\"O\", \"4f\", \"1/3\", \"2/3\", 0.5884], [\"O\", \"6h\", 0.8493, 0.6986, 0.25], [\"O\", \"12k\", 0.1699, 0.3398, 0.0796]]} Neighbours: Ba has 12 O (6 at 2.77 and 6 at 2.89 Å) [BaO₁₂ anticuboctahedron]. V1 has 5 O (3 at 1.82 and 2 at 2.12 Å) [VO₅ trigonal bipyramid]. V2 and V3 have 6 O at 1.91 to 2.03 Å [VO₆ octahedron, angles 80 to 100°]. O1 has 4 V (3 at 2.03 and 1 at 2.12 Å). O2 has 3 V (1 at 1.82 and 2 at 2.02 Å) and 2 Ba at 2.89 Å. O3 has 3 V (1 at 1.91 and 2 at 1.95 Å) and 1 Ba at 2.77 Å. The shortest V–V distance is 2.70 Å and Ba–V 3.33 Å."]}, "run_times": {"this_calculation": ["PBEsol single point (36 atoms, 32 k-points, spin-polarised): 46 s on 4 vCPUs (AMD EPYC).", "PBEsol single point, 29 runs (spin-polarised): from 86 s (72 atoms, 60 k-points) to 50 min (72 atoms, 98 k-points) on 16 vCPUs, summing to 3.5 h.", "PBEsol single point (36 atoms, 324 k-points, spin-polarised): 30 min on 32 vCPUs (AMD EPYC).", "PBEsol relaxation (36 atoms, 147 k-points, spin-polarised, 10 steps): 7.2 min on 16 vCPUs (Intel Xeon).", "The learned potential PET-OMat, relaxation, and quasi-harmonic phonons in supercells (36-atom unit cell): 1.7 min on 16 vCPUs (Intel Xeon).", "The learned potential PET-OMat, search for soft phonons and shears in small supercells, with nothing relaxed (36-atom unit cell, 4 irreducible q-points): 68 s on 4 vCPUs (Intel Xeon).", "The learned potential PET-MAD, search for soft phonons and shears in small supercells, with nothing relaxed (36-atom unit cell, 4 irreducible q-points): 79 s on 4 vCPUs (Intel Xeon).", "PBEsol single point, with its SCF unconverged (36 atoms, 324 k-points, spin-polarised): 33 min on 16 vCPUs (Intel Xeon).", "Together these used 84 vCPU-hours."]}}